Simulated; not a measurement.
{"formula": "Pd(SeO3)2", "space_group": "P2_1/c", "property": "spin–orbit splittings at the band edges", "method": {"name": "r²SCAN with spin–orbit coupling", "program": "dft", "known_error": "In our tests on 11 semiconductors with no atom heavier than tellurium, r²SCAN's split-off energies were typically 5% under the measured ones (in Carrier and Wei, arXiv:cond-mat/0403409), while its gaps are usually too narrow, and its spin splittings have had only one test against measurement (Sakano et al., arXiv:1205.3005)."}, "notes": ["The bands, and so the gap, were made self-consistent with spin–orbit coupling, with no atom moved.", "The crystal has an inversion, which with time reversal keeps every level twofold, so no band's spins are split.", "Coordinates of k are in the reciprocal axes of the conventional cell.", "The remaining notes are on the crystal's structure and ground state.", "In our tests on compounds of Rh, Ir, Pd, Pt or Au with oxygen or a halogen, the gap in r²SCAN was typically 30 to 50% narrower than HSE06's, which may itself be too wide."], "values": {"r²SCAN_gap_without_the_coupling_eV": 1.65, "r²SCAN_gap_with_the_coupling_eV": 1.66, "valence_top_at": "zone-boundary point k = (0.5, 0, 0)", "conduction_bottom_at": "Γ", "valence_spin_splitting_meV": 0, "valence_spin_splitting_coefficient_α_eV_Å": 0, "conduction_spin_splitting_meV": 0, "conduction_spin_splitting_coefficient_α_eV_Å": 0}, "structure": {"cell": {"a": 5.167, "b": 6.817, "c": 8.926, "beta": 124.27}, "sites": [["Pd", "2a", 0, 0, 0], ["Se", "4e", 0.3226, 0.1797, 0.8078], ["O", "4e", 0.1991, 0.0801, 0.2573], ["O", "4e", 0.2847, 0.7319, 0.5816], ["O", "4e", 0.3181, 0.166, 1.0007]], "relaxed_in": "r²SCAN", "starting_structure": "a guess, made by putting other elements into another crystal's structure, and relaxing or resizing it with learned potentials"}, "ground_state": {"method": "r²SCAN", "program": "dft", "energy_above_hull_meV_per_atom": 0, "magnetic_order": "none"}, "notes_on_the_results": {"notes": ["Without the coupling, neither edge is a threefold level that lies clear of the other bands, so no split-off energy is given."]}, "run_times": {"this_property": ["r²SCAN+SOC single point with band energies (18 atoms, 36 k-points, with a search for the band edges over many further k-points): 18 s on 16 vCPUs (AMD EPYC)."]}}